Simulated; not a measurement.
{"formula": "FeIr6Ga", "space_group": "P4/mmm", "property": "Bader charges", "method": {"name": "r²SCAN, with Bader's analysis of the density", "program": "our DFT code", "known_error": "In our tests on over 100 crystals, our DFT code's and VASP's mean charges of an element differed by 0.01 e in the median, and by about 0.3 e at most, in perchlorates, where our DFT code's match a calculation with all the electrons."}, "notes": ["Sites are numbered by element in the order of the structure's list, and are given only where an element's atoms differ by 0.05 e or more.", "A Bader charge is not an oxidation state: in a salt it's usually smaller, and in an alloy it also counts how the atoms share the space.", "Our own script averages the atoms' charges, and gives any maximum of the density on a bond between two like atoms of a non-metal or metalloid to those atoms.", "Electrons between the atoms, as in an electride, count as an atom's unless the density has a maximum there.", "The values leave out spin–orbit coupling.", "The remaining notes are on the crystal's structure and ground state.", "r²SCAN puts the magnetic metals Cr, Fe and Co too low in energy beside many of their compounds, so one that has been made can seem unstable, most of all where that element is among its competing phases.", "r²SCAN can give a metal moments that are too large, or that the real one lacks, and can choose the wrong order."], "caution": "The crystal's structure or ground state is in some doubt; see the notes after the results.", "structure": {"cell": {"a": 3.838, "c": 7.61}, "sites": [["Fe", "1a", 0, 0, 0], ["Ir", "1c", 0.5, 0.5, 0], ["Ir", "1d", 0.5, 0.5, 0.5], ["Ir", "4i", 0, 0.5, 0.2458], ["Ga", "1b", 0, 0, 0.5]], "relaxed_in": "r²SCAN", "starting_structure": "a calculated one from the Alexandria database"}, "values": {"mean_charges_e": {"Fe": 0.93, "Ir": -0.32, "Ga": 0.98}, "charges_of_unlike_sites_e": {"Ir1": -0.28, "Ir2": -0.35, "Ir3": -0.32}, "mean_basin_volumes_Å3": {"Fe": 8.9, "Ir": 15.6, "Ga": 9.5}}, "ground_state": {"method": "r²SCAN", "program": "our DFT code", "energy_above_hull_meV_per_atom": 96, "magnetic_order": "ferromagnetic", "kind_of_order_is_decided_in_this_method": false}, "notes_on_the_results": {"notes": ["The remaining notes are on the crystal's structure and ground state.", "The magnetic order is undecided, since the lowest states are too close to rank with confidence."]}, "run_times": {"this_property": ["Our DFT code, r²SCAN single point with Bader charges (8 atoms, 800 k-points, spin-polarised): 69 s on 4 vCPUs (AMD EPYC)."]}}